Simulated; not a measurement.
{"formula": "MnGeO4", "space_group": "Cmmm", "property": "dielectric response", "method": {"name": "r²SCAN+U (U = 1.7 eV on Mn) finite displacements for the vibrations and the Born charges, by forces and Berry phases, and HSE06 perturbation theory for the electronic permittivity, at 0 K, in its magnetic order", "program": "dft", "known_error": "In our tests of this method on magnetic insulators in which HSE06 gave a value, most of them with a U, the electronic permittivity was typically 5% from the measured one (12 crystals, whose mean errors reached 10%), and the static one typically 7% (15, many measured at room temperature, whose mean errors reached 21%)."}, "notes": ["Perturbation theory here doesn't take r²SCAN with spin, so the electronic permittivity is HSE06's, on the same structure.", "The indices and the reflectance, at normal incidence, hold well below the gap and above the vibrations, and the polarisability is by Clausius and Mossotti's relation. A single permittivity is a mean over directions, and the single index and the reflectance follow from the mean electronic permittivity. The principal indices are listed lowest first, and the birefringence is their spread.", "Tensors have x along a and y in the plane of a and b, and a Born tensor is that of the atom at its site's listed position, with a row for each direction of the field. An element's sites are numbered in the structure's order.", "The listed frequencies are harmonic, at Γ and transverse, with each degenerate set given once. Stability away from Γ wasn't calculated.", "The remaining notes are on the crystal's structure and ground state.", "In our tests on oxides, the gap in r²SCAN with a U missed measured ones by 0.5 eV on average, and was about as often too wide as too narrow.", "r²SCAN+U can choose the wrong magnetic order, or give one to a crystal that really has none."], "caution": "Some of these results are doubtful; see the notes after them.", "values": {"static_permittivity": 16.3, "electronic_permittivity": 5.85, "ionic_permittivity": 10.5, "refractive_index": 2.42, "principal_refractive_indices": [2.22, 2.434, 2.586], "birefringence": 0.366, "reflectance_below_the_gap": 0.172, "electronic_polarisability_Å3_per_formula_unit": 8.23, "static_permittivity_tensor": [[17.9, 0, 0], [0, 15.9, 0], [0, 0, 15.1]], "electronic_permittivity_tensor": [[5.93, 0, 0], [0, 4.93, 0], [0, 0, 6.69]], "born_charges_e": [{"site": "Mn", "mean": 4.47, "tensor": [[4.98, 0, 0], [0, 2.44, 0], [0, 0, 6.0]]}, {"site": "Ge", "mean": 4.87, "tensor": [[4.72, 0, 0], [0, 5.72, 0], [0, 0, 4.19]]}, {"site": "O1", "mean": -2.43, "tensor": [[-3.9, 0, 0], [0, -1.32, 0], [0, 0, -2.08]]}, {"site": "O2", "mean": -2.24, "tensor": [[-0.95, 0, 0], [0, -2.76, 0], [0, 0, -3.02]]}], "infrared_active_frequencies_cm-1": [229, 296, 317, 381, 416, 519, 566, 620, 688], "permittivity_that_each_adds": [0.0, 3.17, 1.55, 0.03, 0.81, 2.81, 1.62, 0.0, 0.48], "other_optical_frequencies_cm-1": [143, 445, 512, 556, 689, 828], "highest_polar_longitudinal_frequency_cm-1": 826}, "structure": {"cell": {"a": 6.216, "b": 6.245, "c": 2.875}, "sites": [["Mn", "2a", 0, 0, 0], ["Ge", "2c", 0.5, 0, 0.5], ["O", "4g", 0.3064, 0, 0], ["O", "4j", 0, 0.1948, 0.5]], "relaxed_in": "r²SCAN+U (U = 1.7 eV on Mn)", "starting_structure": "a guess, made by putting other elements into another crystal's structure, and relaxing or resizing it with learned potentials"}, "ground_state": {"method": "r²SCAN+U", "program": "dft", "energy_above_hull_meV_per_atom": 0, "magnetic_order": "antiferromagnetic"}, "notes_on_the_results": {"notes": ["Of the 10.5 that the ions add to the mean permittivity, 3.17 comes from the vibration at 296 cm⁻¹ (kinetic energy 52% Ge and 45% O), 2.81 from that at 519 cm⁻¹ (66% O, 24% Mn and 10% Ge) and 1.62 from that at 566 cm⁻¹ (88% O and 12% Ge). The polar vibrations' mean frequency, weighted by what each adds and taken over inverse squares, is 379 cm⁻¹.", "The lowest optical vibration's kinetic energy is 100% O, and the highest one's 100% O.", "Where the gap without exact exchange is narrow or closed, as it is here, HSE06's electronic permittivity can be far off.", "The structure's symmetry forbids piezoelectricity.", "For comparison, the crystal was relaxed again and calculated wholly in PBEsol, with a U of 3.9 eV on Mn. Its volume there is 0.6% larger. Its gap on the k-mesh is then 0.43 eV. That gives a mean electronic permittivity of 7.39 and a static one of 17.8, with the lowest vibration at 120 cm⁻¹. That relaxation, and any run in PBEsol with phonons or Berry phases, count in this record's times, but not in its values."]}, "run_times": {"this_property": ["r²SCAN+U finite-difference Γ-point phonons with their ground state (12 atoms, 192 k-points, spin-polarised): 1.7 min on 16 vCPUs (AMD EPYC).", "r²SCAN+U single point with Berry-phase polarisation, 11 runs (12 atoms, 468 k-points, spin-polarised): 9 to 27 s each on 16 vCPUs (AMD EPYC), summing to 3.5 min.", "HSE06 single point (12 atoms, 72 k-points, spin-polarised): 17 s on 16 vCPUs (AMD EPYC).", "HSE06 DFPT permittivity and Born charges with their ground state (12 atoms, 72 k-points, further k-points of its own for the field's response, spin-polarised): 3.9 min on 16 vCPUs (AMD EPYC).", "PBEsol+U single point, 14 runs (12 atoms, spin-polarised): from 6 s (63 k-points, light settings) to 23 s (330 k-points) on 4 vCPUs (AMD EPYC), summing to 2.2 min.", "PBEsol+U search for the lowest filling of the orbitals, 2 runs (12 atoms, 45 k-points, spin-polarised, light settings): 5 to 6 s each on 4 vCPUs (AMD EPYC).", "PBEsol+U relaxation (12 atoms, 160 k-points, spin-polarised, 6 steps): 10 s on 16 vCPUs (AMD EPYC).", "PBEsol+U single point with band energies (12 atoms, 330 k-points, bands at 195 k-points, spin-polarised): 12 s on 16 vCPUs (AMD EPYC).", "PBEsol+U single point with band energies (12 atoms, 330 k-points, bands at 4 k-points, spin-polarised): 16 s on 4 vCPUs (AMD EPYC).", "PBEsol+U DFPT Γ-point phonons, permittivity and Born charges with their ground state (12 atoms, 330 k-points, further k-points of its own for the field's response, spin-polarised): 2.7 min on 16 vCPUs (AMD EPYC).", "Together these used 3.5 vCPU-hours."]}}